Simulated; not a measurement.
{"series": "Ions by the loss of X from SiEt3X, in the gas", "what_changes": "the ligand X", "about": "These values are gathered from the members' own records, and the series may have further members that aren't given here. A pair of members is compared in the methods that have both. The methods disagree on it if two put it in opposite orders, each by more than any stated margin, and it's otherwise too close to tell if one is within that margin. Signs are counted likewise. A percentage is null where the mean size is within the margin. Agreement between methods doesn't show that they're right.", "quantities": [{"quantity": "the threshold at 0 K of dissociative attachment, with the electron on what is lost, in eV", "methods_and_checks": ["A threshold is the least energy that an electron has to bring for the parts at rest, with no barrier or resonance calculated, and a negative one means that the step gives out energy. Single points in PySCF, in a triple-zeta basis with diffuse functions (quadruple zeta for CCSD(T)), on ωB97X-D3(BJ) structures, with a shared spin–orbit shift and, unless the value is vertical, zero-point energy. A member may never have been made. Each ion has the lowest form that any start reached. Other isomers weren't searched for, and may lie lower. Thresholds of attachment aren't checked against measurements."], "members": [{"member": "e⁻ + SiHEt3 → SiEt3 + H⁻ (X = H)", "ωB97M-V": 3.29, "PBE0-D3(BJ)": 3.2, "r²SCAN-D4": 3.12, "B2GP-PLYP-D3(BJ)": 3.4, "CCSD(T)": 3.28}, {"member": "e⁻ + SiEt4 → SiEt3 + C2H5⁻ (X = Et)", "ωB97M-V": 4.09, "PBE0-D3(BJ)": 3.97, "r²SCAN-D4": 3.84, "B2GP-PLYP-D3(BJ)": 4.02, "CCSD(T)": 4.01}, {"member": "e⁻ + SiEt3Cl → SiEt3 + Cl⁻ (X = Cl)", "ωB97M-V": 1.6, "PBE0-D3(BJ)": 1.46, "r²SCAN-D4": 1.4, "B2GP-PLYP-D3(BJ)": 1.52, "CCSD(T)": 1.54}], "agreement": {"margin": 0.05, "all methods": {"on_each_member's_sign": {"agree": 3, "disagree": 0}, "on_each_pair's_order": {"agree": 3, "disagree": 0}}, "PBE0-D3(BJ) against ωB97M-V": {"on_each_member's_sign": {"agree": 3, "disagree": 0}, "on_each_pair's_order": {"agree": 3, "disagree": 0}, "mean_difference": -0.117, "mean_absolute_difference_as_percent_of_the_mean_size": 3.9, "mean_absolute_difference_in_changes_between_members_as_percent_of_their_mean_size": 2.0}, "r²SCAN-D4 against ωB97M-V": {"on_each_member's_sign": {"agree": 3, "disagree": 0}, "on_each_pair's_order": {"agree": 3, "disagree": 0}, "mean_difference": -0.207, "mean_absolute_difference_as_percent_of_the_mean_size": 6.9, "mean_absolute_difference_in_changes_between_members_as_percent_of_their_mean_size": 3.2}, "B2GP-PLYP-D3(BJ) against ωB97M-V": {"on_each_member's_sign": {"agree": 3, "disagree": 0}, "on_each_pair's_order": {"agree": 3, "disagree": 0}, "mean_difference": -0.0133, "mean_absolute_difference_as_percent_of_the_mean_size": 2.9, "mean_absolute_difference_in_changes_between_members_as_percent_of_their_mean_size": 7.6}, "CCSD(T) against ωB97M-V": {"on_each_member's_sign": {"agree": 3, "disagree": 0}, "on_each_pair's_order": {"agree": 3, "disagree": 0}, "mean_difference": -0.05, "mean_absolute_difference_as_percent_of_the_mean_size": 1.7, "mean_absolute_difference_in_changes_between_members_as_percent_of_their_mean_size": 2.8}}}, {"quantity": "the threshold at 0 K of dissociative ionisation, in eV", "methods_and_checks": ["A threshold is the least energy that an electron has to bring for the parts at rest, with no barrier or resonance calculated, and a negative one means that the step gives out energy. Single points in PySCF, in a triple-zeta basis with diffuse functions (quadruple zeta for CCSD(T)), on ωB97X-D3(BJ) structures, with a shared spin–orbit shift and, unless the value is vertical, zero-point energy. A member may never have been made. Each ion has the lowest form that any start reached. Other isomers weren't searched for, and may lie lower. The check that follows covers only the members that are marked as within it. On 16 measured thresholds of dissociative ionisation (of halomethanes, three hydrides and three carbonyls), ωB97M-V is off by a mean of 0.25 eV (2.1%), which passes the limit of 3% that was set beforehand, as do its trends."], "members": [{"member": "e⁻ + SiHEt3 → SiEt3⁺ + H + 2 e⁻ (X = H)", "ωB97M-V": 9.89, "PBE0-D3(BJ)": 9.79, "r²SCAN-D4": 9.87, "B2GP-PLYP-D3(BJ)": 9.86, "CCSD(T)": 10.05}, {"member": "e⁻ + SiEt4 → SiEt3⁺ + C2H5 + 2 e⁻ (X = Et)", "ωB97M-V": 9.69, "PBE0-D3(BJ)": 9.59, "r²SCAN-D4": 9.47, "B2GP-PLYP-D3(BJ)": 9.64, "CCSD(T)": 9.83}, {"member": "e⁻ + SiEt3Cl → SiEt3⁺ + Cl + 2 e⁻ (X = Cl)", "ωB97M-V": 11.03, "PBE0-D3(BJ)": 10.98, "r²SCAN-D4": 11.04, "B2GP-PLYP-D3(BJ)": 10.98, "CCSD(T)": 11.11}], "agreement": {"margin": 0.05, "all methods": {"on_each_member's_sign": {"agree": 3, "disagree": 0}, "on_each_pair's_order": {"agree": 3, "disagree": 0}}, "PBE0-D3(BJ) against ωB97M-V": {"on_each_member's_sign": {"agree": 3, "disagree": 0}, "on_each_pair's_order": {"agree": 3, "disagree": 0}, "mean_difference": -0.0833, "mean_absolute_difference_as_percent_of_the_mean_size": 0.8, "mean_absolute_difference_in_changes_between_members_as_percent_of_their_mean_size": 3.7}, "r²SCAN-D4 against ωB97M-V": {"on_each_member's_sign": {"agree": 3, "disagree": 0}, "on_each_pair's_order": {"agree": 3, "disagree": 0}, "mean_difference": -0.0767, "mean_absolute_difference_as_percent_of_the_mean_size": 0.8, "mean_absolute_difference_in_changes_between_members_as_percent_of_their_mean_size": 17.2}, "B2GP-PLYP-D3(BJ) against ωB97M-V": {"on_each_member's_sign": {"agree": 3, "disagree": 0}, "on_each_pair's_order": {"agree": 3, "disagree": 0}, "mean_difference": -0.0433, "mean_absolute_difference_as_percent_of_the_mean_size": 0.4, "mean_absolute_difference_in_changes_between_members_as_percent_of_their_mean_size": 1.5}, "CCSD(T) against ωB97M-V": {"on_each_member's_sign": {"agree": 3, "disagree": 0}, "on_each_pair's_order": {"agree": 3, "disagree": 0}, "mean_difference": 0.127, "mean_absolute_difference_as_percent_of_the_mean_size": 1.2, "mean_absolute_difference_in_changes_between_members_as_percent_of_their_mean_size": 6.0}}}, {"quantity": "the threshold at 0 K of dissociative attachment, with the electron on what remains, in eV", "methods_and_checks": ["A threshold is the least energy that an electron has to bring for the parts at rest, with no barrier or resonance calculated, and a negative one means that the step gives out energy. Single points in PySCF, in a triple-zeta basis with diffuse functions (quadruple zeta for CCSD(T)), on ωB97X-D3(BJ) structures, with a shared spin–orbit shift and, unless the value is vertical, zero-point energy. A member may never have been made. Each ion has the lowest form that any start reached. Other isomers weren't searched for, and may lie lower. Thresholds of attachment aren't checked against measurements."], "members": [{"member": "e⁻ + SiHEt3 → SiEt3⁻ + H (X = H)", "ωB97M-V": 2.99, "PBE0-D3(BJ)": 2.93, "r²SCAN-D4": 2.96, "B2GP-PLYP-D3(BJ)": 3.0, "CCSD(T)": 2.94}, {"member": "e⁻ + SiEt4 → SiEt3⁻ + C2H5 (X = Et)", "ωB97M-V": 2.78, "PBE0-D3(BJ)": 2.73, "r²SCAN-D4": 2.56, "B2GP-PLYP-D3(BJ)": 2.78, "CCSD(T)": 2.73}, {"member": "e⁻ + SiEt3Cl → SiEt3⁻ + Cl (X = Cl)", "ωB97M-V": 4.13, "PBE0-D3(BJ)": 4.12, "r²SCAN-D4": 4.13, "B2GP-PLYP-D3(BJ)": 4.12, "CCSD(T)": 4.01}], "agreement": {"margin": 0.05, "all methods": {"on_each_member's_sign": {"agree": 3, "disagree": 0}, "on_each_pair's_order": {"agree": 3, "disagree": 0}}, "PBE0-D3(BJ) against ωB97M-V": {"on_each_member's_sign": {"agree": 3, "disagree": 0}, "on_each_pair's_order": {"agree": 3, "disagree": 0}, "mean_difference": -0.04, "mean_absolute_difference_as_percent_of_the_mean_size": 1.2, "mean_absolute_difference_in_changes_between_members_as_percent_of_their_mean_size": 3.7}, "r²SCAN-D4 against ωB97M-V": {"on_each_member's_sign": {"agree": 3, "disagree": 0}, "on_each_pair's_order": {"agree": 3, "disagree": 0}, "mean_difference": -0.0833, "mean_absolute_difference_as_percent_of_the_mean_size": 2.5, "mean_absolute_difference_in_changes_between_members_as_percent_of_their_mean_size": 16.3}, "B2GP-PLYP-D3(BJ) against ωB97M-V": {"on_each_member's_sign": {"agree": 3, "disagree": 0}, "on_each_pair's_order": {"agree": 3, "disagree": 0}, "mean_difference": 0.0, "mean_absolute_difference_as_percent_of_the_mean_size": 0.2, "mean_absolute_difference_in_changes_between_members_as_percent_of_their_mean_size": 1.5}, "CCSD(T) against ωB97M-V": {"on_each_member's_sign": {"agree": 3, "disagree": 0}, "on_each_pair's_order": {"agree": 3, "disagree": 0}, "mean_difference": -0.0733, "mean_absolute_difference_as_percent_of_the_mean_size": 2.2, "mean_absolute_difference_in_changes_between_members_as_percent_of_their_mean_size": 5.2}}}]}